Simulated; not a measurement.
{"formula": "WMoB2", "space_group": "Amm2", "property": "Bader charges", "method": {"name": "r²SCAN, with Bader's analysis of the density", "program": "our DFT code", "known_error": "In our tests on over 100 crystals, our DFT code's and VASP's mean charges of an element differed by 0.01 e in the median, and by about 0.3 e at most, in perchlorates, where our DFT code's match a calculation with all the electrons."}, "notes": ["A Bader charge is not an oxidation state: in a salt it's usually smaller, and in an alloy it also counts how the atoms share the space.", "Our own script averages the atoms' charges, and gives any maximum of the density on a bond between two like atoms of a non-metal or metalloid to those atoms.", "Electrons between the atoms, as in an electride, count as an atom's unless the density has a maximum there.", "The values leave out spin–orbit coupling."], "values": {"mean_charges_e": {"W": 0.81, "Mo": 0.75, "B": -0.78}, "mean_basin_volumes_Å3": {"W": 13.0, "Mo": 12.3, "B": 8.0}}, "structure": {"cell": {"a": 3.087, "b": 3.155, "c": 8.478}, "sites": [["W", "2a", 0, 0, 0], ["Mo", "2b", 0.5, 0, 0.2891], ["B", "2a", 0, 0, 0.7043], ["B", "2b", 0.5, 0, 0.5831]], "relaxed_in": "r²SCAN", "starting_structure": "a calculated one, made by putting other elements into a structure from the Materials Project or the Crystallography Open Database and relaxing it with the learned potential PET-OMat"}, "ground_state": {"method": "r²SCAN", "program": "our DFT code", "energy_above_hull_meV_per_atom": 13, "magnetic_order": "none"}, "notes_on_the_results": {"notes": ["The remaining notes are on the crystal's structure and ground state.", "The crystal lies 13 meV per atom above another structure of this formula, one from OQMD in space group I4_1md."]}, "run_times": {"this_property": ["Our DFT code, r²SCAN single point with Bader charges (4 atoms, 5,400 k-points): 21 s on 4 vCPUs (AMD EPYC)."]}}